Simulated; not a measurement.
{"formula": "Ta3WS8", "space_group": "Imm2", "property": "magnetic ground state among collinear orders", "method": {"name": "r²SCAN+rVV10", "program": "dft", "known_error": "On metals with no moment on V to Ni or in an f shell in our tests, it told rightly whether a magnet has a net moment or is an antiferromagnet in 4 of 7, gave moments to 7 of 18 that have no magnetic order, and made weak magnets' moments several times too large. Its competing phases and elements may have used any of our builds. Put on one zero, their energies agreed within 0.13 meV per atom in nine of ten, but about one magnetic run in fifty ended in another state."}, "notes": ["The moments are spins alone, and a site's is that within a sphere whose radius is about 0.4 of its atom's shortest bond.", "A label such as Ta2 counts that element's sites, in the structure's order.", "The values with spin–orbit coupling rest on a further run, with no atom moved and the spins started along c. All the others leave it out.", "The magnetic orders were compared without spin–orbit coupling, which is strong on Ta, and can change which is lowest.", "r²SCAN+rVV10 can give a metal moments that are too large, or that the real one lacks, and can choose the wrong order."], "caution": "Some of these results are doubtful; see the notes after them.", "structure": {"cell": {"a": 3.291, "b": 24.381, "c": 5.705}, "sites": [["Ta", "2a", 0, 0, 0], ["Ta", "4d", 0, 0.2499, 0.0033], ["W", "2b", 0, 0.5, 0.008], ["S", "4d", 0, 0.0622, 0.3424], ["S", "4d", 0, 0.1858, 0.6714], ["S", "4d", 0, 0.3143, 0.6717], ["S", "4d", 0, 0.4365, 0.3342]], "relaxed_in": "r²SCAN+rVV10", "starting_structure": "a calculated one from the Materials Project"}, "values": {"magnetic_order": "antiferromagnetic", "kind_of_order_is_decided_in_this_method": true, "net_moment_μB_per_formula_unit": 0.0, "site_moments_μB": {"Ta2": [0.31, -0.31, 0.09, -0.09]}, "with_spin_orbit": {"sizes_of_spin_moments_μB": {"Ta": {"from": 0.0, "to": 0.3}}}, "without_it_on_the_same_k_points": {"sizes_of_spin_moments_μB": {"Ta": {"from": 0.01, "to": 0.32}}}, "list_of_orders": [{"order": "the ground state's order (spins opposed in all of the Ta2–Ta2 pairs at 5.70 Å)", "energy_meV_per_magnetic_atom": -30}, {"order": "spins opposed in none of the Ta2–Ta2 pairs at 5.70 Å and all at 12.18 Å (0.3 μB on Ta)", "energy_meV_per_magnetic_atom": -1.0}, {"order": "parallel spins (0.3 μB on Ta)", "energy_meV_per_magnetic_atom": 0}, {"order": "no moments", "energy_meV_per_magnetic_atom": 35}]}, "ground_state": {"method": "r²SCAN+rVV10", "program": "dft", "energy_above_hull_meV_per_atom": 7}, "notes_on_the_results": {"notes": ["By their coarse meshes of k-points, the list's energies can be several meV off.", "Spins are parallel out to 3.29 Å, and opposed in all of the Ta2–Ta2 pairs at 5.70 Å and in 2/3 at 6.58 Å. The spins form alternating (011) layers, 5.6 Å apart.", "This is the lowest state found from 11 collinear starts. The list's distances and energies, per magnetic atom, are from rougher runs with fewer k-points, on the structure relaxed from parallel spins. With the two compared states relaxed and with the full k-points, this state lies 36 meV per magnetic atom below parallel spins. The atoms that count as magnetic here are 1/3 of the Ta.", "Spin–orbit coupling takes the ground state's density of states at the Fermi level from 0.21 to 0.26 per eV per atom."]}}